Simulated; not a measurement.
{"formula": "YMg3Ag", "space_group": "P2_1/m", "property": "electric field gradients and quadrupole couplings", "method": {"name": "r²SCAN", "program": "dft", "known_error": "In our tests on 74 crystals, 83 quadrupole couplings of various elements lay typically 10% from the measured ones, and within 25% four times in five, though small ones can be far off."}, "notes": ["The gradients are for atoms at rest. Vzz is the tensor's principal value of largest size. A coupling is the size of eQVzz/h, for the isotope's tabulated quadrupole moment Q (Stone, IAEA, INDC(NDS)-0833, 2021). A site's number counts its element's sites in the structure's order."], "caution": "Some of these results are doubtful; see the notes after them.", "values": {"sites": {"Y": {"Vzz_1e21_V_per_m2": -3.12, "asymmetry": 0.83}, "Mg1": {"Vzz_1e21_V_per_m2": -1.2, "asymmetry": 0.4, "Vzz_axis": "towards a neighbouring Ag", "isotope": "25Mg", "quadrupole_coupling_size_MHz": 5.79, "highest_NQR_line_MHz": 1.68}, "Mg2": {"Vzz_1e21_V_per_m2": -0.39, "asymmetry": 0.85, "Vzz_axis": "at 35° to its shortest bond (to Ag)", "isotope": "25Mg", "quadrupole_coupling_size_MHz": 1.89, "highest_NQR_line_MHz": 0.513}, "Ag": {"Vzz_1e21_V_per_m2": -4.59, "asymmetry": 0.44}}}, "structure": {"cell": {"a": 5.656, "b": 5.854, "c": 7.565, "beta": 111.05}, "sites": [["Y", "2e", 0.0939, 0.25, 0.379], ["Mg", "2e", 0.0426, 0.25, 0.9017], ["Mg", "4f", 0.5024, 0.0018, 0.8027], ["Ag", "2e", 0.6728, 0.25, 0.5409]], "relaxed_in": "r²SCAN", "starting_structure": "a calculated one from the Alexandria database"}, "ground_state": {"method": "r²SCAN", "program": "dft", "energy_above_hull_meV_per_atom": 42, "magnetic_order": "none"}, "notes_on_the_results": {"notes": ["At Y and Ag, a coarser mesh of k-points may change the gradient by up to a quarter, or by 0.04 × 10²¹ V/m² where it is small.", "Where the asymmetry is near 1, Vzz's sign and axis say little."]}, "run_times": {"this_property": ["r²SCAN single point with electric field gradients, 2 runs (10 atoms): 17 s (810 k-points) and 31 s (1,728 k-points) on 16 vCPUs (AMD EPYC)."]}}